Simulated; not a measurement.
{"formula": "Ba2RhPd3Bi4", "space_group": "P-4m2", "property": "electric field gradients and quadrupole couplings", "method": {"name": "r²SCAN+rVV10", "program": "our DFT code", "known_error": "In our tests on 74 crystals, 83 quadrupole couplings of various elements lay typically 10% from the measured ones, and within 25% four times in five, though small ones can be far off."}, "notes": ["The gradients are for atoms at rest. Vzz is the tensor's principal value of largest size. A coupling is the size of eQVzz/h, for the isotope's tabulated quadrupole moment Q (Stone, IAEA, INDC(NDS)-0833, 2021, and for Bi arXiv:2503.19488). A site's number counts its element's sites in the structure's order. The gradients are calculated with harder PAW data than usual, which can change the gradients at elements other than Bi by about a tenth.", "Spin–orbit coupling is left out, which can move the gradients at and beside Bi. In our tests it moved some heavy elements' by next to nothing, and Bi's in Bi₂Se₃ by over half."], "caution": "Some of these results are doubtful; see the notes after them.", "structure": {"cell": {"a": 4.867, "c": 10.883}, "sites": [["Ba", "2g", 0, 0.5, 0.2429], ["Rh", "1a", 0, 0, 0], ["Pd", "1b", 0.5, 0.5, 0], ["Pd", "2g", 0, 0.5, 0.6282], ["Bi", "1c", 0.5, 0.5, 0.5], ["Bi", "1d", 0, 0, 0.5], ["Bi", "2g", 0, 0.5, 0.8823]], "relaxed_in": "r²SCAN+rVV10", "starting_structure": "a calculated one from the Alexandria database"}, "values": {"sites": {"Ba": {"Vzz_1e21_V_per_m2": 0.46, "asymmetry": 0.46, "isotope": "137Ba", "quadrupole_coupling_size_MHz": 2.6, "highest_NQR_line_MHz": 1.35}, "Rh": {"Vzz_1e21_V_per_m2": 1.73, "asymmetry": 0.0}, "Pd1": {"Vzz_1e21_V_per_m2": 2.85, "asymmetry": 0.0, "isotope": "105Pd", "quadrupole_coupling_size_MHz": 45.4, "highest_NQR_line_MHz": 13.6}, "Pd2": {"Vzz_1e21_V_per_m2": -0.7, "asymmetry": 0.28, "isotope": "105Pd", "quadrupole_coupling_size_MHz": 11.2, "highest_NQR_line_MHz": 3.32}, "Bi1": {"Vzz_1e21_V_per_m2": -47.4, "asymmetry": 0.0, "Vzz_axis": "along c", "isotope": "209Bi", "quadrupole_coupling_size_MHz": 484, "highest_NQR_line_MHz": 80.7}, "Bi2": {"Vzz_1e21_V_per_m2": -47.3, "asymmetry": 0.0, "Vzz_axis": "along c", "isotope": "209Bi", "quadrupole_coupling_size_MHz": 483, "highest_NQR_line_MHz": 80.5}, "Bi3": {"Vzz_1e21_V_per_m2": -4.91, "asymmetry": 0.38, "Vzz_axis": "at right angles to c", "isotope": "209Bi", "quadrupole_coupling_size_MHz": 50.1, "highest_NQR_line_MHz": 8.26}}}, "ground_state": {"method": "r²SCAN+rVV10", "program": "our DFT code", "energy_above_hull_meV_per_atom": 19, "magnetic_order": "none"}, "notes_on_the_results": {"notes": ["By Löwdin's projections, Bi1's p orbital along the axis of Vzz holds 1.25 electrons, and the two across it 1.02 each on average; Bi2's p orbital along the axis of Vzz holds 1.25 electrons, and the two across it 1.03 each on average; Bi3's p orbital along the axis of Vzz holds 1.11 electrons, and the two across it 1.14 each on average. These counts move charge from anions to cations, so they compare only between sites with like neighbours, and to about 0.03 electron. In our tests such counts followed large changes of a gradient, but not always those of about 10%.", "The gradient at Pd1 and Pd2 is what is left of large parts that cancel. In our repeats of gradients over 0.3 × 10²¹ V/m² that passed our other checks, our DFT code's and VASP's sizes differed by over a quarter at 3 of 36 sites of Pd and 12 of 55 of Pt.", "At Ba, Rh, Pd1 and Pd2, a coarser mesh of k-points may change the gradient by up to a quarter, or by 0.04 × 10²¹ V/m² where it is small."]}, "run_times": {"this_property": ["Our DFT code, r²SCAN+rVV10 single point with electric field gradients, 2 runs (10 atoms, 800 eV cutoff): 65 s (726 k-points) and 1.9 min (1,568 k-points) on 16 vCPUs (AMD EPYC).", "Our DFT code, r²SCAN+rVV10 single point (10 atoms, 384 k-points): 52 s on 4 vCPUs (AMD EPYC).", "Together these used 51 vCPU-minutes."]}}